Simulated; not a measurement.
{"formula": "Mn2AlB2", "space_group": "P4/mbm", "property": "surface energy and work function", "of": {"face": "(1 1 0)", "terminations": ["half a plane of Mn, with 2 Al at 0.63 Å beneath it as cut", "half a plane of Mn, with B at 0.44 Å beneath it as cut"]}, "method": {"name": "r²SCAN on a slab", "program": "dft"}, "notes": ["The cut leaves half of one plane on each side, and a face that ends in a whole plane can have very different values.", "The slab's two sides differ, so its energy and stress are their means, and any pair of numbers is in the order of the terminations.", "The slab is bare and stoichiometric. A learned potential (PET-OMat) chose its cut and starting positions, from which r²SCAN relaxed it, with its middle held.", "The remaining notes are on the crystal's structure and ground state.", "r²SCAN can give a metal moments that are too large, or that the real one lacks, and can choose the wrong order."], "caution": "Some of these results are doubtful; see the notes after them.", "structure": {"cell": {"a": 5.583, "c": 2.814}, "sites": [["Mn", "4g", 0.1704, 0.6704, 0], ["Al", "2b", 0, 0, 0.5], ["B", "4h", 0.3857, 0.8857, 0.5]], "relaxed_in": "r²SCAN", "starting_structure": "a calculated one from the Alexandria database", "slab": {"atoms": 60, "thickness_A": 11.8, "surface_cell": {"a": 5.63, "b": 7.9, "gamma": 90.0}}}, "values": {"mean_surface_energy_J_per_m2": null, "work_function_eV": null}, "ground_state": {"method": "r²SCAN", "program": "dft", "energy_above_hull_meV_per_atom": 39, "magnetic_order": "antiferromagnetic"}, "notes_on_the_results": {"notes": ["Those differ slightly, which adds to the error of any difference between the runs, and can by itself fail a check.", "The slab, or the cell that it's set against, may not have kept the crystal's state of spins and orbitals. So its figures are unreliable, and none is given as a value.", "The cut breaks 27.0 Mn–Al (2.50 Å), 24.8 Mn–Mn (2.69 to 2.93 Å), 22.5 Mn–B (2.15 to 2.21 Å) and 18.0 Al–B (2.25 Å) bonds per nm², for the two new faces together.", "The remaining notes are on the crystal's structure and ground state.", "The crystal lies 39 meV per atom above another structure of this formula, a measured one (COD 1534243) in space group Cmmm."], "on_the_method": {"known_error": "None applies, since it gives no value."}}, "run_times": {"this_property": ["The learned potential PET-OMat, first guess at the structure, which DFT may not use (20 atoms): 10 s on 4 vCPUs (Intel Xeon).", "The learned potential PET-OMat, screening and relaxations of candidate slabs, 4 runs: from 50 s (at most 96 atoms, 1 face) to 3.5 min (at most 179 atoms, 6 faces) on 16 vCPUs, summing to 8.4 min.", "r²SCAN relaxation in a fixed cell, 3 runs (spin-polarised, cell with vacuum, 6 steps): from 46 s to 3.7 min (both of those: 60 atoms, 35 k-points) on 16 vCPUs, summing to 5.7 min.", "r²SCAN single point, 7 runs (spin-polarised): from 31 s (40 atoms, 100 k-points, cell with vacuum) to 5.3 min (60 atoms, 70 k-points, cell with vacuum) on 16 vCPUs, summing to 15 min.", "r²SCAN relaxation in a fixed cell, with its SCF unconverged (60 atoms, 35 k-points, spin-polarised, cell with vacuum): 31 min on 16 vCPUs (Intel Xeon).", "r²SCAN relaxation in a fixed cell (60 atoms, 35 k-points, spin-polarised, cell with vacuum, 7 steps): 94 min on 32 vCPUs (Intel Xeon).", "Together these used 66 vCPU-hours.", "These runs were for 4 cuts of its faces together."]}}